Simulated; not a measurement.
{"formula": "Ga3AlP4", "space_group": "I-42m", "property": "Seebeck coefficient against doping and temperature", "of": {"carriers": "electrons"}, "method": {"name": "Boltzmann equation at a constant relaxation time, on r²SCAN's bands with spin–orbit coupling", "program": "The DFT code and BoltzTraP2 26.3.1"}, "notes": ["BoltzTraP2 interpolated the bands from 357 k-points that symmetry leaves distinct, and misses further points near the edges by about 2 meV.", "Each mass is that of one parabolic band with as many electrons and the same conductivity or Seebeck coefficient.", "The values without an axis are for grains of all orientations side by side.", "While one sign of carrier conducts, the coefficient depends on how the relaxation time changes with energy, and not on its length. The second set of values has scattering in proportion to the density of states, which in doped crystals missed measurements by more, nearly always falling short, and sometimes had the wrong sign.", "Doping only moves the Fermi level in the static crystal's bands, which is crude at 10²¹ per cm³. Phonon drag and polarons are left out, and whether the crystal can be so doped or so heated isn't calculated.", "The remaining notes are on the crystal's structure and ground state.", "The gap in r²SCAN is typically 20 to 30% too narrow, by our tests."], "caution": "Some of these results are doubtful; see the notes after them.", "structure": {"cell": {"a": 5.459, "c": 10.918}, "sites": [["Ga", "2a", 0, 0, 0], ["Ga", "4d", 0, 0.5, 0.25], ["Al", "2b", 0, 0, 0.5], ["P", "8i", 0.2503, 0.2503, 0.375]], "relaxed_in": "r²SCAN", "starting_structure": "a calculated one from the Alexandria database"}, "values": {"net_doping_per_cm3": [1e+18, 1e+19, 1e+20, 1e+21], "seebeck_coefficient_microvolt_per_K": {"300 K": [-524, -328, -147, -43], "600 K": [-618, -420, -230, -87], "900 K": [-678, -480, -287, -126]}, "seebeck_coefficient_with_scattering_by_density_of_states_microvolt_per_K": {"300 K": [-468, -275, -111, -17], "600 K": [-565, -368, -180, -44], "900 K": [-618, -421, -228, -72]}, "seebeck_coefficient_by_axis_microvolt_per_K": {"a": {"300 K": [-529, -333, -151, -47], "600 K": [-624, -426, -235, -92], "900 K": [-686, -488, -294, -132]}, "c": {"300 K": [-515, -318, -140, -34], "600 K": [-607, -409, -219, -73], "900 K": [-664, -466, -272, -112]}}, "conductivity_over_relaxation_time_1e18_per_ohm_m_s": {"300 K": [0.068, 0.68, 6.5, 57], "600 K": [0.063, 0.63, 6.2, 56], "900 K": [0.06, 0.6, 5.9, 56]}, "conductivity_over_relaxation_time_by_axis_1e18_per_ohm_m_s": {"a": {"300 K": [0.064, 0.64, 6.2, 60], "600 K": [0.062, 0.62, 6.1, 59], "900 K": [0.061, 0.61, 6.1, 60]}, "c": {"300 K": [0.077, 0.76, 6.9, 53], "600 K": [0.065, 0.65, 6.3, 50], "900 K": [0.059, 0.59, 5.7, 48]}}, "undoped_seebeck_coefficient_microvolt_per_K": {"900 K": -70}, "undoped_seebeck_coefficient_with_scattering_by_density_of_states_microvolt_per_K": {"900 K": -141}, "undoped_seebeck_coefficient_by_axis_microvolt_per_K": {"a": {"900 K": -77}, "c": {"900 K": -54}}, "undoped_conductivity_over_relaxation_time_1e18_per_ohm_m_s": {"900 K": 0.00014}, "undoped_conductivity_over_relaxation_time_by_axis_1e18_per_ohm_m_s": {"a": {"900 K": 0.00014}, "c": {"900 K": 0.00014}}, "undoped_carriers_of_each_sign_per_cm3": {"900 K": 1200000000000000.0}, "fermi_level_above_the_conduction_band_bottom_eV": {"300 K": [-0.09, -0.03, 0.05, 0.26], "600 K": [-0.24, -0.12, 0.01, 0.25], "900 K": [-0.41, -0.23, -0.05, 0.23]}, "conductivity_mass_in_electron_masses": {"300 K": [0.41, 0.41, 0.44, 0.49], "600 K": [0.45, 0.45, 0.46, 0.5], "900 K": [0.47, 0.47, 0.47, 0.51]}, "seebeck_mass_in_electron_masses": {"300 K": [1.3, 1.3, 1.3, 1.5], "600 K": [1.3, 1.3, 1.3, 1.5], "900 K": [1.4, 1.4, 1.4, 1.6]}, "highest_power_factor_over_relaxation_time_1e10_W_per_m_K2_s": {"300 K": 14, "600 K": 42, "900 K": 89}, "doping_at_that_power_factor_per_cm3": {"300 K": 1e+20, "600 K": 1e+21, "900 K": 1e+21}, "seebeck_coefficient_at_that_power_factor_microvolt_per_K": {"300 K": -139, "600 K": -87, "900 K": -126}, "with_a_coefficient_of_at_least_100_microvolt_per_K": {"highest_power_factor_over_relaxation_time_1e10_W_per_m_K2_s": {"600 K": 42}, "doping_at_that_power_factor_per_cm3": {"600 K": 7e+20}, "seebeck_coefficient_at_that_power_factor_microvolt_per_K": {"600 K": -102}}, "gap_of_these_bands_eV": 1.86}, "ground_state": {"method": "r²SCAN", "program": "dft", "energy_above_hull_meV_per_atom": 3, "magnetic_order": "none"}, "notes_on_the_results": {"notes": ["The bands have a gap of 1.86 eV, against a gap of 1.89 eV without spin–orbit coupling.", "Within 0.3 eV of their bottom, the conduction bands have minima at a point near k = (0.11, 0, 1) (4 valleys), at a point near k = (0, 0, 0.22) (2 valleys, 0.01 eV higher), at the zone-boundary point k = (0, 0, 1) (one valley, 0.04 eV higher), at the zone-boundary point k = (0, 0, 1) (one valley, 0.13 eV higher) and further off at other points. Here k is in the reciprocal axes of the conventional cell. Valleys with a barrier of under 15 meV between them count as one.", "The undoped values hang on the gap, and the coefficient above all on the assumption that electrons and holes have the same relaxation time. At 900 K they hold only for a perfect crystal, since a real one's defects can outnumber so few carriers. At 900 K the coefficient can be tens of μV/K off, since the sums count no state over 18 kT from the Fermi level. At 300 and 600 K the gap is too wide for the sums to give them.", "The highest power factor is sought among the dopings of 10¹⁷ to 10²¹ per cm³ that give the coefficient the carriers' own sign, and leave the Fermi level within 0.5 eV of the gap. At 600 and 900 K it is still rising at one of those limits. At 600 K its coefficient is under 100 μV/K in size, so the carriers' own conduction of heat would leave a poor thermoelectric."], "on_the_method": {"known_error": "In our only tests with gaps over 1 eV in r²SCAN, on three oxides and TiCoSb, whose gaps reach 2.2 eV, it fell short of all 14 measured coefficients, typically by a third."}}, "run_times": {"this_property": ["r²SCAN+SOC single point with band energies, 4 runs (8 atoms, 75 k-points): from 10 s (bands at 30 k-points) to 39 s (bands at 200 k-points) on 16 vCPUs (AMD EPYC), summing to 85 s.", "BoltzTraP2, band interpolation and Boltzmann transport (8 atoms, 24 bands, 357 irreducible k-points): 26 s on 4 vCPUs (AMD EPYC).", "BoltzTraP2, band interpolation and search for valleys (8 atoms, 24 bands, 357 irreducible k-points): 23 s on 4 vCPUs (AMD EPYC).", "Together these used 26 vCPU-minutes."]}}